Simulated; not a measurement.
{"material": "amorphous Sc₀.₇Mg₀.₃O₁.₃₅ on monolayer WS₂", "family": "amorphous insulators on monolayer channels", "design": {"channel": "WS2", "host": "Sc", "guest": "Mg", "share": 0.3, "nitrogen": 0}, "what": "one cell of amorphous Sc₀.₇Mg₀.₃O₁.₃₅", "formula": "Mg14Sc34O65", "method": "Quenched from the melt with the learned potential PET-MAD, which also gave the vibrations, and relaxed with its cell in r²SCAN (our DFT code). The gap with vibrations is from one snapshot, so its difference from the gap at rest is noisy. A gap is at Γ. It passes over one filled level for every 20 anions, and up to as many empty ones that are spread over fewer than ten atoms. Our DFT code is version 0.2.0, and VASP is version 6.6.1, in our patched build r10. PET-MAD gives forces in two ways, as the gradient of its energy and by a quicker direct prediction, which needn't agree with it. This cell was quenched with the gradient, and the glasses in the method's own check against measurements with the direct forces. The optical permittivity is from r²SCAN in VASP.", "check_against_measurements": {"summary": "This method failed its check, against 20 barriers for holes by photoemission on MoS₂ and WS₂ of one or more layers. A change of insulator was 1.31 eV off (root mean square), where 0.5 was allowed and predicting no change gives 1.28. The values were 1.0 eV off, and the worst, one each of TiO₂ and ZnO, 2.5 eV. Three changes of channel on silica were 0.95 eV off, against 0.57. Six conduction edges by internal photoemission were from 0.4 eV too low to 1.4 eV too high. These figures are from before hydrogen was tethered to the anions in the melt. The channel's gap, which the barrier for electrons subtracts, is unchecked, as are the density, the permittivity and the bonds.", "properties": {}}, "caveats": ["By our own rule, a cell is partly crystallised if its cations' strongest Bragg peak is over half a perfect crystal's. Glassy ones have 0.15 to 0.4 of it, and some lie between.", "The hybrid's gaps of these glasses can miss those of real films by about 2 eV either way. Silica's is 9.9 eV against a measured 8.9 (Afanas'ev and Stesmans, 2000)."], "quench_ps": 15.3, "partly_crystallised": false, "density_g_cm3": 3.541, "optical_permittivity_zz": 3.874, "gap_ev": {"r2scan": 4.436, "hse06": 5.603, "dielectric_dependent_pbe0": 6.419, "dielectric_dependent_pbe0_with_vibrations": 6.247}, "cations": {"Mg": {"anions_around": 4.714, "median_bond_angstrom": 2.023}, "Sc": {"anions_around": 5.706, "median_bond_angstrom": 2.096}}, "largest_force_left_ev_angstrom": 0.037, "structure_from_learned_potential": {"lattice_angstrom": [[11.094, 0.0, 0.0], [0.0, 11.094, 0.0], [0.0, 0.0, 11.094]], "sites_fractional": [["O", 0.787, 0.062, 0.6965], ["O", 0.9459, 0.6912, 0.9334], ["O", 0.8686, 0.5254, 0.16], ["Sc", 0.4639, 0.0834, 0.5416], ["O", 0.9216, 0.2384, 0.893], ["Sc", 0.7261, 0.8903, 0.6712], ["Sc", 0.2485, 0.77, 0.7941], ["O", 0.6816, 0.6514, 0.3355], ["Sc", 0.5075, 0.254, 0.757], ["Sc", 0.0914, 0.5705, 0.9098], ["Sc", 0.8811, 0.8586, 0.9212], ["O", 0.3509, 0.1872, 0.6461], ["O", 0.2537, 0.1581, 0.9687], ["O", 0.9079, 0.4819, 0.866], ["O", 0.7744, 0.4533, 0.4351], ["Sc", 0.2716, 0.5995, 0.1207], ["Mg", 0.2848, 0.3417, 0.9623], ["Sc", 0.9923, 0.0151, 0.7003], ["O", 0.1609, 0.7418, 0.4847], ["Sc", 0.4186, 0.0945, 0.0182], ["O", 0.4906, 0.6887, 0.8935], ["Mg", 0.7149, 0.9552, 0.4103], ["Mg", 0.7609, 0.7609, 0.2224], ["Sc", 0.2496, 0.8574, 0.0616], ["O", 0.3583, 0.947, 0.6042], ["O", 0.5719, 0.8077, 0.7146], ["O", 0.7329, 0.6092, 0.7293], ["O", 0.5857, 0.228, 0.5685], ["Sc", 0.7299, 0.4234, 0.792], ["O", 0.6572, 0.905, 0.2545], ["O", 0.1308, 0.3892, 0.8742], ["O", 0.7125, 0.9288, 0.8909], ["Mg", 0.9837, 0.3692, 0.9955], ["O", 0.929, 0.7507, 0.3023], ["O", 0.7785, 0.8137, 0.5105], ["O", 0.3129, 0.4527, 0.5646], ["Sc", 0.0188, 0.6065, 0.2355], ["O", 0.011, 0.2422, 0.1149], ["Mg", 0.645, 0.2864, 0.0481], ["O", 0.2152, 0.6956, 0.9622], ["O", 0.6639, 0.2548, 0.8564], ["Mg", 0.4262, 0.3853, 0.2007], ["O", 0.7574, 0.1324, 0.0672], ["O", 0.3333, 0.9933, 0.1701], ["O", 0.0852, 0.4054, 0.6163], ["Sc", 0.5261, 0.8711, 0.8865], ["Sc", 0.1906, 0.9115, 0.5365], ["Mg", 0.9582, 0.7769, 0.4801], ["Mg", 0.4996, 0.6187, 0.3402], ["O", 0.4806, 0.3759, 0.381], ["O", 0.7542, 0.1349, 0.4061], ["O", 0.923, 0.6118, 0.5521], ["Sc", 0.0015, 0.8915, 0.1973], ["O", 0.5536, 0.512, 0.2007], ["Sc", 0.4796, 0.8826, 0.2197], ["Sc", 0.5992, 0.2406, 0.3668], ["O", 0.1017, 0.9603, 0.0606], ["O", 0.545, 0.6181, 0.5334], ["Sc", 0.7842, 0.1178, 0.8826], ["Sc", 0.9949, 0.3048, 0.7404], ["O", 0.6862, 0.6955, 0.0677], ["O", 0.9447, 0.0361, 0.2828], ["Sc", 0.5363, 0.6222, 0.7329], ["Sc", 0.5377, 0.5907, 0.0396], ["Sc", 0.7339, 0.6266, 0.5061], ["Mg", 0.7024, 0.9661, 0.09], ["O", 0.3533, 0.6954, 0.6698], ["O", 0.4672, 0.1109, 0.3619], ["O", 0.9699, 0.2747, 0.3589], ["O", 0.8341, 0.3535, 0.6565], ["O", 0.1581, 0.9191, 0.7203], ["Sc", 0.7757, 0.1974, 0.5794], ["O", 0.8548, 0.8719, 0.1018], ["Mg", 0.2028, 0.5967, 0.5971], ["O", 0.1964, 0.0589, 0.4135], ["Sc", 0.9148, 0.648, 0.7314], ["O", 0.4687, 0.084, 0.836], ["O", 0.9513, 0.0153, 0.8809], ["Sc", 0.0186, 0.1097, 0.4316], ["O", 0.3986, 0.7417, 0.1323], ["O", 0.1031, 0.5029, 0.0969], ["O", 0.5653, 0.4368, 0.7104], ["Sc", 0.8082, 0.5858, 0.001], ["Sc", 0.2478, 0.333, 0.6895], ["O", 0.1119, 0.644, 0.745], ["O", 0.5917, 0.9571, 0.5383], ["Sc", 0.8577, 0.188, 0.2246], ["O", 0.3687, 0.4733, 0.0503], ["Sc", 0.7212, 0.4842, 0.2645], ["O", 0.3712, 0.3485, 0.8147], ["O", 0.0789, 0.4903, 0.3577], ["O", 0.3235, 0.5672, 0.2986], ["O", 0.8938, 0.8287, 0.7321], ["O", 0.1515, 0.7489, 0.2007], ["Sc", 0.9532, 0.4293, 0.4871], ["Mg", 0.4942, 0.4362, 0.5464], ["Sc", 0.3039, 0.128, 0.289], ["Mg", 0.2615, 0.7257, 0.3419], ["O", 0.3296, 0.9058, 0.8982], ["Mg", 0.0875, 0.3458, 0.2392], ["O", 0.4777, 0.2396, 0.1014], ["O", 0.0109, 0.9454, 0.5252], ["Sc", 0.2865, 0.0581, 0.775], ["O", 0.5317, 0.9517, 0.0517], ["O", 0.2591, 0.3025, 0.267], ["O", 0.4222, 0.7943, 0.3784], ["Sc", 0.0711, 0.125, 0.9712], ["Mg", 0.2762, 0.4284, 0.3944], ["O", 0.6695, 0.4669, 0.9729], ["O", 0.1258, 0.1579, 0.7642], ["Sc", 0.4698, 0.8069, 0.5578], ["O", 0.7055, 0.3036, 0.2257], ["O", 0.9646, 0.1713, 0.5939]]}, "structure_after_r2scan": {"lattice_angstrom": [[11.018, 0.124, -0.127], [0.124, 11.096, 0.006], [-0.127, 0.006, 11.161]], "sites_fractional": [["O", 0.7842, 0.0637, 0.6959], ["O", 0.9428, 0.6895, 0.9266], ["O", 0.8395, 0.5737, 0.1665], ["Sc", 0.4673, 0.0968, 0.5371], ["O", 0.922, 0.2373, 0.8869], ["Sc", 0.7237, 0.8933, 0.6788], ["Sc", 0.2704, 0.7571, 0.8059], ["O", 0.6731, 0.6566, 0.3383], ["Sc", 0.5061, 0.2591, 0.7635], ["Sc", 0.0887, 0.5701, 0.9109], ["Sc", 0.8901, 0.8608, 0.923], ["O", 0.3499, 0.1943, 0.6463], ["O", 0.253, 0.1758, 0.0171], ["O", 0.8981, 0.4857, 0.8733], ["O", 0.7804, 0.4618, 0.4348], ["Sc", 0.2631, 0.6011, 0.125], ["Mg", 0.2768, 0.3432, 0.9608], ["Sc", 0.998, 0.002, 0.7024], ["O", 0.1599, 0.7386, 0.4797], ["Sc", 0.4217, 0.0964, 0.0272], ["O", 0.449, 0.6727, 0.876], ["Mg", 0.7155, 0.9532, 0.4132], ["Mg", 0.7661, 0.7527, 0.2295], ["Sc", 0.2492, 0.8595, 0.0604], ["O", 0.3628, 0.9595, 0.6023], ["O", 0.5724, 0.805, 0.7244], ["O", 0.7341, 0.6076, 0.7237], ["O", 0.5824, 0.2303, 0.59], ["Sc", 0.7348, 0.4213, 0.7895], ["O", 0.6613, 0.9023, 0.2557], ["O", 0.1235, 0.3877, 0.8727], ["O", 0.7183, 0.9289, 0.89], ["Mg", 0.9815, 0.3678, 0.9865], ["O", 0.9306, 0.7572, 0.3131], ["O", 0.7782, 0.8131, 0.5179], ["O", 0.3217, 0.4569, 0.5585], ["Sc", 0.0096, 0.6122, 0.2365], ["O", 0.0102, 0.2462, 0.1119], ["Mg", 0.655, 0.2886, 0.0427], ["O", 0.2081, 0.696, 0.9695], ["O", 0.6658, 0.2567, 0.8618], ["Mg", 0.421, 0.3945, 0.2112], ["O", 0.7648, 0.1253, 0.0662], ["O", 0.3365, 0.988, 0.1706], ["O", 0.0888, 0.3878, 0.61], ["Sc", 0.5461, 0.8361, 0.9102], ["Sc", 0.1959, 0.9046, 0.5369], ["Mg", 0.9611, 0.7752, 0.4866], ["Mg", 0.4961, 0.6229, 0.3437], ["O", 0.5283, 0.3743, 0.3669], ["O", 0.7408, 0.136, 0.3999], ["O", 0.9289, 0.6099, 0.5563], ["Sc", 0.0007, 0.8893, 0.2019], ["O", 0.5462, 0.5264, 0.1916], ["Sc", 0.4811, 0.8779, 0.2198], ["Sc", 0.597, 0.222, 0.307], ["O", 0.097, 0.9616, 0.0666], ["O", 0.5467, 0.6178, 0.5319], ["Sc", 0.7864, 0.115, 0.8802], ["Sc", 0.0011, 0.2876, 0.7335], ["O", 0.6499, 0.7133, 0.0152], ["O", 0.9421, 0.0339, 0.2851], ["Sc", 0.5304, 0.6178, 0.719], ["Sc", 0.5191, 0.5764, 0.023], ["Sc", 0.7355, 0.6295, 0.5078], ["Mg", 0.7078, 0.9625, 0.093], ["O", 0.3548, 0.7076, 0.6538], ["O", 0.4571, 0.1123, 0.3593], ["O", 0.9759, 0.2717, 0.3584], ["O", 0.836, 0.3485, 0.6544], ["O", 0.1675, 0.9076, 0.7171], ["Sc", 0.7669, 0.1969, 0.5746], ["O", 0.8544, 0.8526, 0.1019], ["Mg", 0.2144, 0.6099, 0.5967], ["O", 0.1952, 0.0525, 0.4081], ["Sc", 0.9147, 0.6477, 0.7319], ["O", 0.453, 0.1063, 0.8517], ["O", 0.9565, 0.0149, 0.8805], ["Sc", 0.02, 0.1058, 0.434], ["O", 0.393, 0.7406, 0.1321], ["O", 0.0903, 0.5038, 0.1001], ["O", 0.5667, 0.4376, 0.7094], ["Sc", 0.7936, 0.5993, 0.9934], ["Sc", 0.2557, 0.3449, 0.6855], ["O", 0.1239, 0.6348, 0.7477], ["O", 0.5935, 0.9615, 0.5419], ["Sc", 0.8697, 0.1894, 0.2161], ["O", 0.3575, 0.4683, 0.0555], ["Sc", 0.7085, 0.485, 0.2694], ["O", 0.3703, 0.3612, 0.8204], ["O", 0.0727, 0.4912, 0.3558], ["O", 0.3226, 0.5645, 0.3024], ["O", 0.8983, 0.8302, 0.7336], ["O", 0.146, 0.7463, 0.2022], ["Sc", 0.9537, 0.4283, 0.4867], ["Mg", 0.512, 0.4184, 0.5375], ["Sc", 0.2941, 0.127, 0.2823], ["Mg", 0.261, 0.7277, 0.3414], ["O", 0.3321, 0.9056, 0.9028], ["Mg", 0.0877, 0.3482, 0.2353], ["O", 0.5024, 0.2322, 0.1314], ["O", 0.0153, 0.9411, 0.5259], ["Sc", 0.2966, 0.0478, 0.7631], ["O", 0.5355, 0.9496, 0.054], ["O", 0.261, 0.3085, 0.2791], ["O", 0.4199, 0.7976, 0.3798], ["Sc", 0.0784, 0.1251, 0.9724], ["Mg", 0.2486, 0.4397, 0.3988], ["O", 0.6652, 0.4695, 0.971], ["O", 0.1349, 0.1438, 0.7824], ["Sc", 0.4753, 0.8168, 0.5583], ["O", 0.7293, 0.3135, 0.2074], ["O", 0.9667, 0.1601, 0.5983]]}, "run_times": ["r²SCAN and HSE06 on the channel in our DFT code, 2 runs (3 to 12 atoms): 22 to 28 s each on 16 vCPUs (AMD EPYC, Intel Xeon).", "melt and quench of the film with PET-MAD, 16 runs (139 atoms): 885 to 2,662 s each on 4 vCPUs (AMD EPYC, Intel Xeon).", "relaxation of the sheet on the film with PET-MAD and D3, 16 runs (175 atoms): 467 to 805 s each on 4 vCPUs (AMD EPYC).", "r²SCAN+rVV10 relaxation of the stack in our DFT code, 16 runs (175 atoms): 71 to 154 s each on 16 vCPUs (AMD EPYC, Intel Xeon).", "melt, quench and vibrations of the glass with PET-MAD, on its energy's gradient, 6 runs (113 atoms): 3,272 to 5,153 s each on 4 vCPUs (AMD EPYC, Intel Xeon).", "r²SCAN relaxation of the glass in our DFT code, 6 runs (113 atoms): 91 to 219 s each on 16 vCPUs (AMD EPYC).", "levels of the glass in our DFT code, once with HSE06 and twice with dielectric-dependent PBE0, 6 runs (113 atoms): 243 to 772 s each on 16 vCPUs (AMD EPYC, Intel Xeon)."]}